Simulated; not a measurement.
{"formula": "AuIn2", "space_group": "Fm-3m", "property": "the elastic constants, and the bulk, shear and Young's moduli", "method": {"name": "small strains, starting from the crystal as relaxed in BEEF-vdW", "program": "VASP 6.6.1", "run_in": "BEEF-vdW", "as_run": ["VASP strained the relaxed crystal, in BEEF-vdW."], "in_general": "The cell is strained slightly along each independent direction, its atoms are relaxed, and the elastic constants are read from the stresses, in the ground state's own method and magnetic order. The moduli are Hill's means for a dense polycrystal at 0 K. They say how a perfect crystal gives at first, and nothing of when it yields or breaks. Our DFT code, VASP or ABINIT gives the forces and stresses, and our own scripts fit the constants to them. Outside our DFT code they also relax the atoms, and they correct VASP's stress for its cutoff."}, "notes": ["VASP strained the relaxed crystal, in BEEF-vdW."], "values": {"bulk_modulus_in_GPa": 41, "shear_modulus_in_GPa": 14, "Young's_modulus_in_GPa": 39}, "structure": {"cell": {"a": 6.806}, "sites": [["Au", "4a", 0, 0, 0], ["In", "8c", 0.25, 0.25, 0.25]], "relaxed_in": "BEEF-vdW", "starting_structure": "a measured one from the Crystallography Open Database"}, "notes_on_the_results": {"notes": ["Elastic constants in GPa (atoms relaxed under strains of about 2%): C₁₁ = 59.3, C₁₂ = 32.5, C₄₄ = 15.1.", "A polycrystal, by Hill's mean: bulk modulus 41.4 GPa, shear modulus 14.4 GPa, Young's modulus 38.7 GPa, Poisson's ratio 0.34."]}, "run_times": {"this_calculation": ["The learned potential PET-OMat, finite-difference Hessian to precondition DFT's relaxation, 2 runs (3 atoms): 10 s each on 4 vCPUs (Intel Xeon).", "VASP, BEEF-vdW relaxation in a fixed cell for the elastic constants, 2 runs (3 atoms, 15×15×15 k-mesh, 3 steps): 5.8 to 8.6 min each on 16 vCPUs.", "Together these used 3.9 vCPU-hours."]}}